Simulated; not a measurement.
{"property": "binding energies and charge levels of a defect pair", "host": "orthorhombic Si₂N₂O", "formula": "Si2N2O", "space_group": "Cmc2_1", "defect": "Al on a site of Si next to P on a site of Si", "symbol": "Al_Si–P_Si", "method": "The defects' values and the gaps are calculated by DFT, and not measured. The main ones are the hybrid HSE06's, with PBE0's and r²SCAN's beside them where those were obtained. The program is the DFT code, a plane-wave PAW code, at 420 eV, with one mean-value k-point in each supercell. In every functional the cell is held at r²SCAN's lattice, and the host's sites and the distances between them are r²SCAN's. At each charge r²SCAN relaxed many starts in the small cell (sites, bonds made or broken, spins and random moves), and the best of those in the main cell. HSE06 then relaxed the best few at the charges that might be stable, with further starts where a carrier might settle on one atom. PBE0, whose gap is wider, relaxed HSE06's lowest states again. Charged cells have Kumagai and Oba's correction (Phys. Rev. B 89, 195205), by our own code, with the static permittivity. Band edges are the perfect crystal's in the same functional, a hybrid's from a coarse mesh plus r²SCAN's change to a fine one, and they aren't shifted to the measured gap. As a check of the size, r²SCAN's lowest structures were relaxed again in the large cell. There is no spin–orbit coupling, dispersion term or vibrational energy. Each run's spin is collinear and fixed. Open shells with no net spin were tried only on dangling bonds in a covalent crystal, or where some moments had turned over by themselves. Holes on separate anions were mostly tried only with parallel spins, so their net spin is undecided.", "known_error": "Against 60 measured levels of pairs, most of them in Si and none a deep one in an oxide, this method's HSE06 missed by 0.09 eV on average and by at most 0.42, so close levels or spins may be in the wrong order, and 14 of the 60 came out metastable or at or beyond a band's edge. Against 18 measured binding energies HSE06 missed by 0.21 eV on average and by at most 0.74, nearly always binding too strongly. Other functionals' values weren't checked against measurements. Levels in wide-gap oxides and nitrides are probably less sure, since they move with the share of exact exchange. The large cell moved about 95% of r²SCAN's levels and bindings by 0.09 eV or less, though it tends to move a layered host's further. Searching 61 defects again, with three times the random moves, found a lower state in HSE06 for 5 of them, by 0.2 to 0.5 eV, and at 7 of 183 stable charges.", "definitions": "The two parts are nearest neighbours of their kinds of site, and an interstitial lies beside its partner or on an atom beside it. A binding energy is the separate parts' energy less the pair's, so it's positive where they attract. At a fixed charge the parts share it in the cheapest way that their counted states allow, which may leave a hole (h⁺) or an electron (e⁻) to the crystal. At a given Fermi level each has its own stable charge, and electrons come and go at that level. A neutral defect is the lowest of its neutral state and its charged ones with their carriers given to the crystal, at the band's edge or self-trapped. Each charge has the lowest sites, shape and spin that were found for it, so a level may join states on unlike sites. Levels are thermodynamic. Stable charges, structures and unlabelled values are HSE06's. A level at or just beyond an edge is of a localised state, and may lie inside the real gap, above all where HSE06's is too narrow. Another functional's values are for the same charges, from its own valence band, and may lie outside its own gap. They're left out where no such state was obtained in it, or its lowest isn't counted. A state isn't counted if a carrier has over 30% of its weight spread on the far half of the atoms, so shallow, hydrogen-like levels are missing, and such a donor or acceptor shows as charged across the gap. Nor is one in which the host breaks down at an extreme charge, by joining its anions with more holes than the parts bring or by further atoms leaving their sites, though most that have a milder charge's shape do count, as do most pairs with v_O at +2. Such states weren't searched in full. A state's energy is its cell's less the perfect cell's, with its electrons exchanged at the valence band's top and no reservoir for its atoms. Its nearest atoms are in Å from its middle. An atom's moment is the spin in its share of the cell, which can be a neighbour's dangling bond's. A small v is a vacancy.", "notes_with_values_in_HSE06_unless_they_name_another_method": ["Some of these results are doubtful; see the notes after them."], "band_gap_eV": {"HSE06": 6.61, "PBE0": 7.36, "r2SCAN": 5.61}, "binding_energies": {"at_fixed_charge": [{"reaction": "Al_Si(0) + P_Si(+1) → Al_Si–P_Si(+1)", "binding_eV": {"HSE06": 0.49, "PBE0": 0.48, "r2SCAN": 0.53, "r2SCAN_in_the_large_cell": 0.55}}, {"reaction": "Al_Si(-1) + P_Si(+1) → Al_Si–P_Si(0)", "binding_eV": {"HSE06": 1.05, "PBE0": 1.05, "r2SCAN": 1.03, "r2SCAN_in_the_large_cell": 1.02}}, {"reaction": "Al_Si(-1) + P_Si(-1) → Al_Si–P_Si(-2)", "binding_eV": {"HSE06": -0.38, "PBE0": -0.38, "r2SCAN": -0.38, "r2SCAN_in_the_large_cell": -0.37}}], "by_fermi_level_in_HSE06": [{"fermi_level": "the valence band's top", "reaction": "Al_Si(+1) + P_Si(+1) + e⁻ → Al_Si–P_Si(+1)", "binding_eV": {"HSE06": 0.43}}, {"fermi_level": "mid-gap", "reaction": "Al_Si(-1) + P_Si(+1) → Al_Si–P_Si(0)", "binding_eV": {"HSE06": 1.05}}, {"fermi_level": "the conduction band's bottom", "reaction": "Al_Si(-1) + P_Si(-3) → Al_Si–P_Si(-2) + 2 e⁻", "binding_eV": {"HSE06": -1.56}}], "between_neutral_defects_in_HSE06": {"binding_eV": {"HSE06": 5.67}, "with_their_carriers_in_the_crystal": []}}, "stable_charges_in_HSE06": [1, 0, -2], "charge_transition_levels": [{"transition": "(+1/0)", "above_valence_band_eV": {"HSE06": 0.22, "PBE0": 0.6, "r2SCAN": -0.14, "r2SCAN_in_the_large_cell": -0.1}, "below_conduction_band_in_HSE06_eV": 6.39}, {"transition": "(0/-2)", "above_valence_band_eV": {"HSE06": 5.4, "PBE0": 5.79, "r2SCAN": 4.67, "r2SCAN_in_the_large_cell": 4.66}, "below_conduction_band_in_HSE06_eV": 1.21}], "levels_of_metastable_charges_between": [{"transition": "(0/-1)", "above_valence_band_eV": {"HSE06": 6.21, "r2SCAN": 5.41}, "below_conduction_band_in_HSE06_eV": 0.39}, {"transition": "(-1/-2)", "above_valence_band_eV": {"HSE06": 4.59, "r2SCAN": 3.93}, "below_conduction_band_in_HSE06_eV": 2.02}], "parts_alone": {"Al_Si": {"stable_charges_in_HSE06": [1, 0, -1], "charge_transition_levels": [{"transition": "(+1/0)", "above_valence_band_eV": {"HSE06": 0.05, "PBE0": 0.43}, "below_conduction_band_in_HSE06_eV": 6.55}, {"transition": "(0/-1)", "above_valence_band_eV": {"HSE06": 0.78, "PBE0": 1.16, "r2SCAN": 0.36, "r2SCAN_in_the_large_cell": 0.36}, "below_conduction_band_in_HSE06_eV": 5.83}]}, "P_Si": {"stable_charges_in_HSE06": [1, -1, -3], "charge_transition_levels": [{"transition": "(+1/-1)", "above_valence_band_eV": {"HSE06": 4.68, "PBE0": 5.07, "r2SCAN": 3.96, "r2SCAN_in_the_large_cell": 3.97}, "below_conduction_band_in_HSE06_eV": 1.92}, {"transition": "(-1/-3)", "above_valence_band_eV": {"HSE06": 6.01, "PBE0": 6.41, "r2SCAN": 5.29, "r2SCAN_in_the_large_cell": 5.27}, "below_conduction_band_in_HSE06_eV": 0.59}], "levels_of_metastable_charges_between": [{"transition": "(+1/0)", "above_valence_band_eV": {"HSE06": 5.4, "r2SCAN": 4.61}, "below_conduction_band_in_HSE06_eV": 1.21}, {"transition": "(0/-1)", "above_valence_band_eV": {"HSE06": 3.97, "r2SCAN": 3.32}, "below_conduction_band_in_HSE06_eV": 2.64}, {"transition": "(-1/-2)", "above_valence_band_eV": {"HSE06": 6.38, "PBE0": 6.76, "r2SCAN": 5.57, "r2SCAN_in_the_large_cell": 5.59}, "below_conduction_band_in_HSE06_eV": 0.23}, {"transition": "(-2/-3)", "above_valence_band_eV": {"HSE06": 5.65, "PBE0": 6.05, "r2SCAN": 5.0, "r2SCAN_in_the_large_cell": 4.95}, "below_conduction_band_in_HSE06_eV": 0.95}]}}, "states": [{"method": "HSE06", "charge": 2, "stable_for_fermi_levels_eV": null, "net_spin_μB": 2, "structure": "One Al lies on a 4-fold site of Si, with 1 O at 1.72 Å and 3 N at 1.78 to 1.89 Å. One P lies on a 4-fold site of Si, with 1 O at 1.53 Å and 3 N at 1.63 to 1.64 Å. Those two atoms are 3.18 Å apart. Its largest moments, in μB, are 0.74 on N and 0.74 on N.", "energy_eV": {"HSE06": -19.421}, "of_which_Kumagai_Oba_correction_eV": 0.973}, {"method": "HSE06", "charge": 1, "stable_for_fermi_levels_eV": [0.0, 0.22], "net_spin_μB": 1, "structure": "One Al lies on a 4-fold site of Si, with 1 O at 1.74 Å and 3 N at 1.79 to 1.92 Å. One P lies on a 4-fold site of Si, with 1 O at 1.52 Å and 3 N at 1.64 Å. Those two atoms are 3.17 Å apart. Its largest moments, in μB, are 0.76 on N.", "energy_eV": {"HSE06": -19.905}, "of_which_Kumagai_Oba_correction_eV": 0.244, "nearest_atoms": ["Al -1.58 0.06 -0.04", "P 1.58 -0.06 0.04", "O 0.12 0.25 0.29", "N 1.91 -0.21 -1.56", "N 2.46 1.13 0.74", "N 1.92 -1.50 0.76", "N -2.02 -0.18 -1.76", "N -2.61 1.25 0.83", "N -2.09 -1.58 0.81"], "next_state_found": {"method": "HSE06", "higher_by_eV": {"HSE06": 0.04}, "net_spin_μB": 1, "structure": "One Al lies on a 4-fold site of Si, with 1 O at 1.74 Å and 3 N at 1.79 to 1.90 Å. One P lies on a 4-fold site of Si, with 1 O at 1.52 Å and 3 N at 1.64 to 1.65 Å. Those two atoms are 3.13 Å apart. Its largest moments, in μB, are 0.75 on N."}}, {"method": "HSE06", "charge": 0, "stable_for_fermi_levels_eV": [0.22, 5.4], "net_spin_μB": 0, "structure": "One Al lies on a 4-fold site of Si, with 1 O at 1.78 Å and 3 N at 1.81 to 1.83 Å. One P lies on a 4-fold site of Si, with 1 O at 1.51 Å and 3 N at 1.64 to 1.65 Å. Those two atoms are 3.18 Å apart.", "energy_eV": {"HSE06": -19.689}, "of_which_Kumagai_Oba_correction_eV": 0, "nearest_atoms": ["Al -1.59 0.01 -0.01", "P 1.59 -0.01 0.01", "O 0.14 0.34 0.25", "N 1.94 -0.17 -1.59", "N 2.50 1.17 0.72", "N 1.92 -1.46 0.74", "N -1.98 -0.14 -1.78", "N -2.58 1.30 0.80", "N -1.98 -1.59 0.77"], "next_state_found": {"method": "HSE06", "higher_by_eV": {"HSE06": 0.13}, "net_spin_μB": 0, "structure": "One P lies on a 4-fold site of Si, with 1 O at 1.56 Å and 3 N at 1.60 to 1.65 Å. One Al lies on a 4-fold site of Si, with 1 O at 1.70 Å and 3 N at 1.82 to 1.88 Å. Those two atoms are 2.98 Å apart."}}, {"method": "HSE06", "charge": -1, "stable_for_fermi_levels_eV": null, "net_spin_μB": 1, "structure": "One P lies on a 4-fold site of Si, with 1 O at 1.60 Å and 3 N at 1.71 to 1.89 Å. One Al lies on a 4-fold site of Si, with 1 O at 1.79 Å and 3 N at 1.82 to 1.84 Å. Those two atoms are 2.90 Å apart. Its largest moments, in μB, are 0.44 on P, 0.23 on N and 0.19 on O.", "energy_eV": {"HSE06": -13.475}, "of_which_Kumagai_Oba_correction_eV": 0.255}, {"method": "HSE06", "charge": -2, "stable_for_fermi_levels_eV": [5.4, 6.61], "net_spin_μB": 0, "structure": "One P lies between the sites, with 1 O at 1.55 Å and 2 N at 1.76 to 1.80 Å. One Al lies on a 4-fold site of Si, with 1 O at 1.74 Å and 3 N at 1.81 to 1.82 Å. A 4-fold site of Si is empty, 1.17 Å from the P and 3.16 Å from the Al. Those two atoms are 2.83 Å apart.", "energy_eV": {"HSE06": -8.889}, "of_which_Kumagai_Oba_correction_eV": 1.02, "nearest_atoms": ["P -0.69 0.65 -0.26", "Al 1.93 -0.34 0.15", "O 0.24 -0.25 0.59", "N -1.49 -0.31 -1.56", "N -2.07 1.01 0.79", "N 2.35 -1.91 0.93", "N 2.90 1.00 0.92", "N 2.25 -0.46 -1.64", "N -1.71 -1.91 0.93"], "next_state_found": {"method": "HSE06", "higher_by_eV": {"HSE06": 0.04}, "net_spin_μB": 0, "structure": "One P lies between the sites, with 1 O at 1.61 Å and 2 N at 1.70 to 1.78 Å. One Al lies on a 4-fold site of Si, with 1 O at 1.72 Å and 3 N at 1.83 to 1.89 Å. A 4-fold site of Si is empty, 1.27 Å from the P and 2.76 Å from the Al. Those two atoms are 3.26 Å apart."}}, {"method": "HSE06", "charge": -3, "stable_for_fermi_levels_eV": null, "net_spin_μB": 1, "structure": "One P lies between the sites, with 1 O at 1.62 Å and 1 N at 1.76 Å. One Al lies on a 4-fold site of Si, with 1 O at 1.70 Å and 3 N at 1.83 Å. A 4-fold site of Si is empty, 1.63 Å from the P and 4.32 Å from the Al. Those two atoms are 3.80 Å apart. Its largest moments, in μB, are 0.66 on P.", "energy_eV": {"HSE06": -2.055}, "of_which_Kumagai_Oba_correction_eV": 2.229}, {"method": "HSE06", "charge": -4, "stable_for_fermi_levels_eV": null, "net_spin_μB": 0, "structure": "One Al lies on a 4-fold site of Si, with 3 N at 1.72 to 1.92 Å and 1 O at 1.75 Å. One P lies between the sites, with 1 O at 1.67 Å, 1 N at 1.81 Å and 1 Si at 2.53 Å. A 4-fold site of Si is empty, 2.93 Å from the Al and 2.11 Å from the P. Those two atoms are 4.99 Å apart.", "energy_eV": {"HSE06": 5.568}, "of_which_Kumagai_Oba_correction_eV": 4.045}], "search": {"charges_tried": [-4, -3, -2, -1, 0, 1, 2], "r2SCAN_relaxations_in_the_small_cell": 380, "r2SCAN_relaxations_in_the_main_cell": 47, "HSE06_relaxations": 30}, "host_crystal": {"lattice": "relaxed in r²SCAN", "primitive_cell_Å": ["0.0000 0.0000 4.8561", "4.4422 2.7507 0.0000", "-4.4422 2.7507 0.0000"], "atoms_Å": ["Si -2.8714 3.5795 4.8557", "Si 2.8714 1.9219 2.4276", "Si 2.8714 3.5795 4.8557", "Si -2.8714 1.9219 2.4276", "O 0.0000 1.1598 0.2482", "O 0.0000 4.3416 2.6763", "N -2.5025 3.4336 3.1812", "N 2.5025 2.0679 0.7531", "N 2.5025 3.4336 3.1812", "N -2.5025 2.0679 0.7531"], "static_permittivity_in_r2SCAN_xx_yy_zz": [5.3, 6.1, 6.4], "supercells": {"small": {"atoms": 80, "nearest_image_Å": 10.4}, "main": {"atoms": 160, "nearest_image_Å": 13.5, "matrix": [[-2, 2, 1], [-2, -2, -1], [0, -2, 1]], "k_point": [0.23, 0.27, -0.25]}, "large": {"atoms": 320, "nearest_image_Å": 17.2}}}, "notes_on_the_results": {"notes_with_values_in_HSE06_unless_they_name_another_method": ["Al_Si–P_Si(-4) has a state in which atoms of the host have left their sites, which isn't counted, whether the host or a guest holds the further electrons. It would lie under the more positive charges for a Fermi level above 6.43 eV.", "P_Si(-3) has more electrons than such parts usually hold, near the conduction band, so some may be the host's own.", "P_Si(-5) has a state in which atoms of the host have left their sites, which isn't counted, whether the host or a guest holds the further electrons. It would lie under the more positive charges for a Fermi level above 6.44 eV."]}, "run_times": ["search of many r²SCAN relaxations, four at a time, in the small cell, 10 runs (80 atoms): 631 to 1,087 s each on 16 vCPUs (AMD EPYC).", "r²SCAN relaxation, in the main cell, 48 runs: 28 to 247 s each on 8 vCPUs (AMD EPYC, Intel Xeon).", "HSE06 band edges, in the primitive cell (10 atoms): 25 s on 32 vCPUs (AMD EPYC).", "r²SCAN band edges, in the primitive cell, 2 runs (10 atoms): 5 to 22 s each on 32 vCPUs (AMD EPYC).", "HSE06 relaxation, in the main cell, 31 runs: 6 to 19 s each on one H100.", "r²SCAN relaxation, in the large cell, 4 runs: 4 to 8 s each on one H100.", "PBE0 relaxation, in the main cell, 4 runs: 5 to 10 s each on one H100.", "PBE0 band edges, in the primitive cell (10 atoms): 18 s on 32 vCPUs (AMD EPYC)."]}